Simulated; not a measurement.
{"material": "amorphous Ge₁₃Se₅₆S₃₁", "nominal_atomic_percent": {"Ge": 13.0, "S": 31.0, "Se": 56.0}, "how_its_cells_were_made": "A learned potential (a NEP) cooled 6 melts of about 100 atoms (starting temperature 1200 K) at 0.7 K/ps, under 0.3 GPa, and another, PET-MAD, annealed them. VASP, in r²SCAN+rVV10 without spin, then relaxed each glass's atoms and volume at 0 K. The melts were cooled under a load, which was chosen to bring six trial glasses near their measured densities. So fast a quench leaves more disorder than a real glass has, and the composition may really crystallise or unmix.", "cell": "Number 2 of 6. One cell's values scatter about the glass's.", "atoms_in_the_cell": {"Ge": 13, "S": 31, "Se": 56}, "structure": {"method": "A learned potential's quench, last relaxed in r²SCAN+rVV10 by our DFT code.", "cubic_cell_side_angstrom": 14.435, "positions_angstrom": {"Ge": [[5.11, 3.44, 13.27], [9.85, 4.1, 6.99], [0.38, 12.94, 4.29], [7.8, 3.24, 11.99], [9.95, 1.81, 9.51], [5.64, 9.32, 9.57], [2.91, 11.11, 8.12], [3.51, 11.58, 5.28], [7.91, 1.29, 6.65], [5.98, 13.98, 5.3], [2.3, 2.3, 0.34], [4.61, 6.31, 7.99], [14.27, 0.59, 1.87]], "S": [[3.79, 4.29, 8.54], [10.09, 14.13, 1.28], [7.99, 1.55, 10.52], [7.97, 0.29, 4.66], [2.79, 13.02, 6.85], [0.69, 6.74, 9.15], [10.04, 6.32, 6.69], [2.35, 12.7, 11.3], [5.94, 4.38, 11.42], [5.99, 0.42, 7.38], [13.36, 1.33, 14.4], [11.84, 11.3, 9.43], [4.94, 5.12, 4.84], [9.78, 0.61, 7.62], [3.47, 1.97, 12.92], [13.35, 13.15, 2.61], [4.37, 0.3, 3.94], [10.12, 13.23, 12.26], [0.26, 9.38, 14.26], [1.2, 2.7, 10.75], [6.46, 13.06, 1.57], [5.12, 12.08, 0.34], [13.92, 11.72, 5.92], [2.3, 1.41, 9.64], [2.95, 9.71, 6.39], [7.74, 3.5, 6.57], [8.85, 2.85, 2.66], [5.56, 8.62, 0.32], [10.3, 3.97, 9.19], [12.57, 10.15, 10.91], [8.55, 4.56, 1.65]], "Se": [[9.57, 10.77, 6.8], [4.99, 11.56, 9.14], [10.95, 9.09, 11.95], [12.77, 5.6, 11.88], [8.77, 13.47, 14.09], [12.23, 6.2, 7.09], [12.11, 6.81, 13.76], [6.98, 2.19, 13.96], [10.21, 5.93, 2.32], [2.12, 0.2, 1.36], [8.43, 12.96, 10.85], [12.11, 8.24, 3.98], [0.97, 6.46, 3.27], [0.09, 3.21, 14.36], [3.52, 3.3, 5.2], [6.97, 8.67, 7.7], [5.6, 0.57, 2.12], [2.19, 11.7, 3.33], [4.33, 5.21, 0.18], [8.61, 6.64, 11.75], [1.79, 7.81, 14.2], [1.23, 11.4, 0.05], [1.16, 10.43, 9.61], [12.28, 13.14, 6.36], [12.1, 9.78, 2.13], [11.45, 9.79, 7.73], [4.57, 10.24, 1.44], [10.07, 7.6, 10.25], [11.82, 0.75, 10.52], [14.36, 8.21, 4.51], [2.55, 7.61, 2.01], [9.95, 10.64, 2.13], [8.48, 10.73, 10.2], [13.14, 1.43, 8.67], [0.57, 12.69, 12.71], [14.05, 3.45, 9.34], [5.87, 11.62, 5.1], [14.22, 2.16, 3.65], [1.31, 13.84, 9.73], [3.83, 7.82, 9.69], [0.55, 6.44, 11.31], [6.94, 9.54, 11.56], [6.99, 6.37, 8.14], [10.47, 1.88, 1.38], [11.52, 2.99, 5.7], [12.8, 4.95, 5.21], [3.42, 3.78, 1.83], [9.61, 4.63, 12.59], [0.08, 8.75, 8.34], [3.99, 6.85, 5.71], [0.94, 0.7, 5.13], [10.56, 12.19, 5.15], [12.15, 5.25, 1.23], [8.98, 9.48, 0.32], [2.27, 4.13, 6.92], [7.45, 7.94, 1.23]]}}, "density": {"method": "The volume that VASP's r²SCAN+rVV10 gave after the learned potential's quench.", "known_error": "It was about 4% under the measured density in 32 chalcogenide glasses and films.", "g_per_cm3": 3.51}, "thermal_conductivity": {"method": "Calculated by the harmonic theory of Allen and Feldman, in r²SCAN+rVV10 without spin, by our plane-wave PAW DFT code. That relaxed the cell's atoms again at its volume, to 0.003 eV/Å, and found its force constants by perturbation theory, at 300 eV and Γ. They were interpolated to 4×4×4 wavevectors, with the long-ranged forces of the Born charges. A mode's diffusivity sums its couplings to the others by the heat flux, and we gave that sum's delta function a Gaussian's standard deviation of 0.45 meV, which is four spacings of the lower half of the modes. The modes have Bose–Einstein statistics, and the structure is frozen at every temperature. Anharmonicity, the long free paths of sound waves, any electrons' heat and a film's interfaces are left out.", "known_error": "It usually reads low, and it failed its check on changes. For about 35 chalcogenide glasses and films at room temperature, it gave a median of about 0.75 of the measured value, and 0.6 to 1.15 for eight in ten. Most bulk selenides read about 0.7, as did Ge₂Sb₂Te₅, the best-measured film, while one laboratory's films and two Te-rich glasses mostly read high. It followed the changes among bulk Ge–Ga–Se glasses, but among like tellurides it did worse than assuming none. Other temperatures are unchecked, and many such glasses soften or crystallise below 600 K.", "at_300_k_w_per_m_k": 0.126, "along_x_y_and_z_at_300_k_w_per_m_k": [0.138, 0.126, 0.115], "by_temperature_w_per_m_k": {"100 K": 0.116, "150 K": 0.122, "200 K": 0.124, "250 K": 0.126, "300 K": 0.126, "400 K": 0.127, "500 K": 0.127, "600 K": 0.128}}, "dielectric_response": {"method": "Perturbation theory in r²SCAN+rVV10 by our DFT code, on one shifted k-point, with the ions' part from the harmonic modes at Γ. One soft mode can dominate that part in a cell.", "known_error": "These weren't checked against measurements, and defect levels in a quenched cell's gap can inflate them. In 99 chalcogenide cells the electronic constant was a median 6% above that of a method in VASP, and the static one 9%.", "electronic_dielectric_constant": 5.81, "static_dielectric_constant": 6.99, "mean_born_charges_e": {"Ge": 2.5, "S": -0.77, "Se": -0.15}}, "run_times": ["r²SCAN+rVV10 relaxation, perturbation theory with a field and Allen–Feldman sums in our DFT code (100 atoms): 1,138 s on 16 vCPUs (AMD EPYC)."]}